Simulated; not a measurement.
{"formula": "Y4Ga2Te", "space_group": "I-42d", "property": "plasma frequency and Fermi velocity", "method": {"name": "r²SCAN", "program": "The DFT code and BoltzTraP2 26.3.1", "known_error": "In our tests on 28 metals, its plasma frequencies missed the measured ones by 13% in the median and were mostly too high, most of all in the magnets Fe and FeSn, at 1.7 and 2.6 times the measured."}, "notes": ["BoltzTraP2 interpolated the bands from 2601 irreducible k-points. The sums over the Fermi surface are at 300 K, without spin–orbit coupling. The plasma frequency is Drude's, unscreened. All electrons are taken to have one mean free path λ, which isn't calculated. Correlations that make electrons heavier are left out."], "caution": "Some of these results are doubtful; see the notes after them.", "structure": {"cell": {"a": 9.067, "c": 8.973}, "sites": [["Y", "16e", 0.071, 0.1768, 0.3183], ["Ga", "8d", 0.3659, 0.25, 0.125], ["Te", "4a", 0, 0, 0]], "relaxed_in": "r²SCAN", "starting_structure": "a calculated one from the Alexandria database"}, "values": {"plasma_frequency_eV": 0.86, "rms_fermi_velocity_1e5_m_per_s": 2.29, "resistivity_times_mean_free_path_1e-16_ohm_m2": 187, "lowest_plasma_frequency_eV": 0.83, "highest_plasma_frequency_eV": 0.9, "resistivity_times_mean_free_path_along_best_axis_1e-16_ohm_m2": 159, "resistivity_times_mean_free_path_along_worst_axis_1e-16_ohm_m2": 205}, "ground_state": {"method": "r²SCAN", "program": "dft", "energy_above_hull_meV_per_atom": 58, "magnetic_order": "none"}, "notes_on_the_results": {"notes": ["The plasma frequency is 0.83 eV in the ab plane and 0.90 along c, with a root mean square of 0.86. On their own k-mesh, these sums have 0.14 states per eV and atom at the Fermi level.", "The resistivity times λ is 205 × 10⁻¹⁶ Ω m² in the ab plane and 159 along c, with a harmonic mean of 187.", "In this method it has few carriers, whose number rests on a slight overlap of the bands, so these figures are only rough."]}, "run_times": {"this_property": ["r²SCAN single point with band energies, 12 runs (14 atoms, 5×5×5 k-mesh): from 7 s (bands at 27 k-points) to 2.2 min (bands at 1,301 k-points) on 16 vCPUs, summing to 11 min.", "BoltzTraP2, band interpolation and Boltzmann transport, 6 runs (14 atoms, 9 bands): from 4 s (27 irreducible k-points) to 59 s (2,601 irreducible k-points) on 4 vCPUs (AMD EPYC), summing to 88 s.", "Together these used 3.0 vCPU-hours."]}}